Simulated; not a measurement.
{"material": "amorphous SiO₂/largely crystalline HfO₂ with an oxide layer of 75% Mg and 25% La", "family": "dipole layers between amorphous silica and largely crystalline hafnia", "design": {"dopant": "La", "codopant": "Mg", "share": 75}, "added_cations_1e14_per_cm2": {"La": 1.81, "Mg": 5.44}, "method": "Learned potentials made this structure. NEP89 quenched the two films, and PET-MAD relaxed them, and then, with every mass set to 25 u, melted the middle of the stack at 5000 K, held it at 3200 K for 4.5 ps, cooled it to 1400 K in 9 ps and then to 100 K, and relaxed it. r²SCAN at 500 eV (PAW, Γ point, dipole correction) then relaxed it for up to 12 steps, towards 0.12 eV/Å. Atoms tagged 0 stayed where the potentials put them, and those tagged 2 moved as one body. The undoped stacks' and crystalline oxides' values were calculated beforehand in the DFT code, with the same PAW files. A threshold shift is the vacuum step of a blank, which is the same stack with a layer of HfO₂, less this stack's.", "check_against_measurements": "This method missed its check: for six elements, differences between mean shifts were 0.32 V off, where 0.25 was allowed and predicting no change gives 0.44. That supports a large change's direction, and not its size. The other quantities are unchecked.", "limits": "There is no silicon channel, gate metal or fixed charge, and the layer was put at the interface by hand. The potentials have no explicit long-range electrostatics. PET-MAD's energies favour large dipoles more than r²SCAN's do, so it probably exaggerates differences between layers. The slab's free faces can set its gap. The melt's height is fixed by an assumed volume for each oxide, which the added thickness mostly repeats.", "note": "This is one small glass. Its step scatters from glass to glass by 0.6 to 1.2 V, depending on the layer, so only the mean of many is a prediction. A state's shares are as the DFT code divides it among the atoms, and another division would give other shares.", "zero_of_the_shifts": "The blank only adds HfO₂ to HfO₂, which should shift nothing, yet its vacuum step lies 0.26 ± 0.05 V from that of the stack with no layer, for an unknown cause. So the zero of these shifts is unsure by about that much, and those from the blank were mostly more negative than the measured ones.", "threshold_shift_of_all_cells_V": {"mean": -0.414, "standard_error": 0.083, "cells": 127, "mean_from_the_stack_with_no_layer": -0.152}, "r2SCAN": {"vacuum_step_hafnia_less_silica_eV": -0.866, "slab_gap_eV": 4.105, "highest_filled_state_shares": {"O": 0.87, "Si": 0.01, "Hf": 0.01, "Mg": 0.02, "La": 0.1}, "lowest_empty_state_shares": {"O": 0.4, "Si": 0.0, "Hf": 0.6, "Mg": 0.0, "La": 0.0}, "threshold_shift_V": -0.996, "largest_force_left_eV_per_angstrom": 0.106, "dopants": {"La": {"effective_coordination_number": 4.7, "oxygen_bond_angstrom": 2.368, "share_of_its_oxygens_on_Si": 0.5, "share_of_its_oxygens_on_Hf": 0.4}, "Mg": {"effective_coordination_number": 4.24, "oxygen_bond_angstrom": 2.03, "share_of_its_oxygens_on_Si": 0.43, "share_of_its_oxygens_on_Hf": 0.57}}, "Si_O_Si_bridges": 43, "oxygens_on_one_Si": 10, "O_O_bonds": 0}, "structure_from_the_learned_potentials": {"cell_angstrom": [10.5, 10.5, 28.0], "elements": "O O O O Si O Si O O O O O Si O O Si Si Si O Si Si O O O Si O Si O O Si O O O Si O O O O O Si Si O O Si O O O O O Si Si O O O O O O Si Si O Si O O O Si Si O O Si O O Si O Hf Hf O O O O O O O O O O O O Hf O O Hf Hf O O O Hf Hf O O Hf O Hf Hf O Hf Hf Hf Hf O O Hf O Hf O O O O O O O O O O Hf O O O O Hf Hf Hf Hf O O O O Hf O Hf O O Hf O O O O O O Mg La O Mg Mg O La O Mg Mg Mg O O", "tags": "01001111001000010100011011110001001000001110110010001011111100011010110121211222221112211222122211121112112111222212111121112122211212222221211111111111111111111", "positions_angstrom": [[7.958, 3.794, 7.486], [6.094, 8.32, 9.827], [5.118, 6.359, 5.186], [9.864, 5.05, 5.935], [2.887, 9.721, 9.434], [0.784, 2.9, 9.623], [4.582, 3.38, 10.158], [3.227, 0.632, 12.734], [9.252, 0.925, 7.637], [0.346, 1.408, 5.504], [7.51, 2.856, 11.337], [6.62, 9.999, 7.5], [1.799, 3.466, 8.448], [5.679, 4.941, 7.275], [5.818, 0.955, 5.327], [2.973, 4.907, 12.368], [1.825, 1.175, 6.182], [6.971, 7.445, 10.905], [1.164, 7.209, 6.393], [4.845, 2.131, 5.878], [5.746, 4.946, 5.642], [5.982, 3.959, 9.489], [7.221, 9.696, 14.271], [1.703, 10.051, 6.188], [0.783, 1.368, 10.301], [6.581, 6.104, 11.752], [0.681, 6.45, 11.314], [2.228, 5.882, 11.265], [5.318, 7.782, 7.516], [0.31, 5.913, 6.967], [3.46, 8.271, 5.841], [4.257, 4.169, 11.564], [8.858, 8.914, 8.666], [5.643, 9.071, 8.449], [3.091, 9.045, 10.91], [2.117, 8.838, 8.266], [7.311, 4.863, 5.177], [4.976, 3.59, 5.126], [1.847, 2.175, 7.47], [2.095, 8.552, 6.668], [9.464, 7.517, 9.245], [1.629, 7.371, 15.358], [6.646, 0.629, 12.218], [9.296, 1.217, 6.008], [10.192, 5.225, 11.023], [3.288, 3.594, 9.168], [4.357, 10.012, 8.767], [9.771, 6.56, 7.992], [8.24, 6.822, 10.076], [6.4, 3.652, 7.959], [5.002, 7.804, 5.916], [8.697, 2.614, 5.432], [0.27, 7.616, 10.224], [8.28, 0.032, 5.458], [10.056, 0.378, 9.951], [7.59, 1.326, 16.053], [5.134, 1.868, 10.473], [8.838, 0.064, 8.953], [6.526, 9.613, 12.842], [0.556, 7.048, 12.82], [6.719, 10.214, 5.863], [3.318, 1.574, 5.604], [5.481, 2.404, 7.388], [0.608, 1.717, 11.848], [1.007, 8.059, 13.992], [8.514, 4.124, 5.99], [2.114, 0.608, 9.747], [6.064, 8.851, 5.238], [6.718, 1.546, 10.853], [7.417, 8.584, 11.96], [1.253, 4.799, 7.699], [3.429, 9.59, 12.432], [6.315, 2.463, 21.05], [8.8, 9.409, 18.759], [7.78, 2.461, 22.443], [4.187, 5.106, 16.871], [9.996, 4.255, 19.209], [1.062, 5.964, 21.054], [1.063, 9.468, 21.05], [1.065, 2.466, 21.06], [9.038, 9.476, 20.853], [3.826, 7.717, 22.809], [7.394, 9.347, 17.015], [10.258, 2.395, 17.244], [4.964, 9.123, 12.819], [6.632, 4.209, 22.873], [3.79, 9.478, 20.854], [1.096, 0.848, 17.467], [2.262, 2.556, 17.179], [3.825, 4.215, 22.82], [5.202, 7.712, 21.344], [7.785, 5.96, 22.442], [4.602, 7.632, 15.873], [1.388, 7.716, 22.862], [9.041, 2.464, 20.861], [5.196, 0.714, 21.343], [5.993, 4.228, 16.787], [1.837, 6.011, 17.686], [6.798, 6.068, 17.232], [10.446, 0.716, 21.345], [5.002, 0.759, 19.233], [5.972, 7.878, 17.302], [3.656, 9.642, 18.824], [6.638, 7.711, 22.869], [3.545, 5.641, 18.761], [6.292, 0.712, 17.407], [7.785, 9.465, 22.439], [3.659, 2.508, 18.68], [10.234, 0.66, 19.216], [2.471, 0.767, 18.956], [2.535, 5.964, 22.439], [6.312, 9.463, 21.054], [2.533, 2.465, 22.448], [9.072, 4.215, 22.816], [1.983, 0.178, 15.796], [1.381, 0.713, 22.872], [4.78, 9.825, 17.127], [3.752, 5.672, 13.572], [2.229, 8.846, 17.715], [5.151, 2.384, 17.163], [9.072, 0.713, 22.818], [10.306, 7.892, 19.177], [5.005, 4.218, 19.174], [8.47, 5.831, 18.613], [6.629, 0.714, 22.868], [10.032, 9.606, 17.076], [3.823, 0.716, 22.816], [1.384, 4.217, 22.874], [10.45, 7.716, 21.341], [8.976, 2.442, 18.738], [0.648, 7.556, 17.336], [10.449, 4.213, 21.348], [7.708, 0.755, 18.828], [9.039, 5.966, 20.857], [9.077, 7.717, 22.81], [3.792, 5.961, 20.857], [2.534, 9.468, 22.438], [3.79, 2.468, 20.862], [5.197, 4.21, 21.348], [9.635, 6.241, 17.134], [6.314, 5.959, 21.057], [8.868, 10.116, 15.357], [4.695, 7.688, 18.973], [2.449, 4.077, 19.232], [10.218, 8.898, 14.426], [7.642, 7.72, 18.957], [7.486, 0.664, 9.689], [2.398, 8.839, 13.506], [3.207, 9.108, 15.824], [7.868, 2.477, 13.875], [1.92, 3.864, 12.98], [0.205, 3.651, 12.033], [3.344, 6.204, 15.444], [9.758, 1.118, 14.483], [1.607, 1.589, 14.007], [6.291, 4.223, 14.818], [1.0, 4.063, 17.857], [5.644, 5.314, 13.286], [8.245, 4.796, 11.416], [7.652, 3.864, 18.09], [9.104, 4.012, 13.082]]}, "structure_after_r2SCAN": {"cell_angstrom": [10.5, 10.5, 28.0], "elements": "O O O O Si O Si O O O O O Si O O Si Si Si O Si Si O O O Si O Si O O Si O O O Si O O O O O Si Si O O Si O O O O O Si Si O O O O O O Si Si O Si O O O Si Si O O Si O O Si O Hf Hf O O O O O O O O O O O O Hf O O Hf Hf O O O Hf Hf O O Hf O Hf Hf O Hf Hf Hf Hf O O Hf O Hf O O O O O O O O O O Hf O O O O Hf Hf Hf Hf O O O O Hf O Hf O O Hf O O O O O O Mg La O Mg Mg O La O Mg Mg Mg O O", "tags": "01001111001000010100011011110001001000001110110010001011111100011010110121211222221112211222122211121112112111222212111121112122211212222221211111111111111111111", "positions_angstrom": [[7.958, 3.794, 7.486], [6.101, 8.326, 9.82], [5.118, 6.359, 5.186], [9.864, 5.05, 5.935], [2.89, 9.72, 9.419], [0.784, 2.889, 9.61], [4.592, 3.366, 10.126], [3.286, 0.628, 12.656], [9.252, 0.925, 7.637], [0.346, 1.408, 5.504], [7.536, 2.857, 11.265], [6.62, 9.999, 7.5], [1.799, 3.466, 8.448], [5.679, 4.941, 7.275], [5.818, 0.955, 5.327], [2.997, 4.935, 12.274], [1.825, 1.175, 6.182], [6.982, 7.448, 10.883], [1.164, 7.209, 6.393], [4.845, 2.131, 5.878], [5.746, 4.946, 5.642], [5.985, 3.972, 9.48], [7.221, 9.701, 14.22], [1.703, 10.051, 6.188], [0.796, 1.36, 10.289], [6.581, 6.109, 11.708], [0.733, 6.429, 11.208], [2.285, 5.88, 11.127], [5.318, 7.782, 7.516], [0.31, 5.913, 6.967], [3.46, 8.271, 5.841], [4.28, 4.154, 11.527], [8.858, 8.914, 8.666], [5.643, 9.071, 8.449], [3.102, 9.017, 10.867], [2.117, 8.838, 8.266], [7.311, 4.863, 5.177], [4.976, 3.59, 5.126], [1.847, 2.175, 7.47], [2.095, 8.552, 6.668], [9.474, 7.524, 9.236], [1.662, 7.353, 15.219], [6.655, 0.63, 12.17], [9.296, 1.217, 6.008], [10.239, 5.215, 10.899], [3.292, 3.589, 9.149], [4.357, 10.012, 8.767], [9.771, 6.56, 7.992], [8.257, 6.822, 10.066], [6.4, 3.652, 7.959], [5.002, 7.804, 5.916], [8.697, 2.614, 5.432], [0.297, 7.639, 10.18], [8.28, 0.032, 5.458], [10.066, 0.372, 9.948], [7.7, 1.332, 15.956], [5.15, 1.858, 10.423], [8.848, 0.058, 8.95], [6.548, 9.615, 12.784], [0.621, 6.975, 12.727], [6.719, 10.214, 5.863], [3.318, 1.574, 5.604], [5.481, 2.404, 7.388], [0.642, 1.72, 11.831], [1.039, 8.035, 13.86], [8.514, 4.124, 5.99], [2.123, 0.607, 9.728], [6.064, 8.851, 5.238], [6.732, 1.548, 10.811], [7.461, 8.593, 11.915], [1.253, 4.799, 7.699], [3.465, 9.583, 12.366], [6.376, 2.419, 20.852], [8.842, 9.361, 18.588], [7.841, 2.416, 22.245], [4.223, 5.026, 16.693], [10.057, 4.211, 19.007], [1.123, 5.919, 20.855], [1.123, 9.423, 20.852], [1.126, 2.422, 20.862], [9.099, 9.432, 20.654], [3.887, 7.673, 22.611], [7.458, 9.318, 16.864], [10.33, 2.344, 17.064], [4.996, 9.106, 12.749], [6.693, 4.164, 22.674], [3.85, 9.433, 20.655], [1.147, 0.786, 17.319], [2.326, 2.496, 16.955], [3.885, 4.171, 22.622], [5.263, 7.667, 21.145], [7.846, 5.916, 22.244], [4.646, 7.555, 15.732], [1.448, 7.672, 22.664], [9.101, 2.42, 20.662], [5.257, 0.669, 21.144], [6.037, 4.184, 16.642], [1.899, 5.981, 17.491], [6.857, 6.023, 17.052], [10.507, 0.672, 21.147], [5.072, 0.707, 19.036], [6.04, 7.828, 17.128], [3.723, 9.594, 18.634], [6.698, 7.667, 22.67], [3.599, 5.599, 18.574], [6.352, 0.663, 17.244], [7.846, 9.421, 22.241], [3.716, 2.465, 18.472], [10.298, 0.612, 19.023], [2.544, 0.729, 18.76], [2.595, 5.919, 22.241], [6.373, 9.418, 20.855], [2.594, 2.42, 22.249], [9.133, 4.171, 22.618], [2.02, 0.092, 15.644], [1.441, 0.669, 22.673], [4.839, 9.776, 16.933], [3.772, 5.715, 13.462], [2.281, 8.788, 17.569], [5.214, 2.329, 16.978], [9.132, 0.668, 22.619], [10.352, 7.837, 18.992], [5.067, 4.181, 18.968], [8.531, 5.786, 18.422], [6.69, 0.669, 22.67], [10.095, 9.56, 16.91], [3.883, 0.672, 22.618], [1.445, 4.173, 22.676], [10.51, 7.672, 21.142], [9.026, 2.399, 18.537], [0.682, 7.511, 17.159], [10.509, 4.168, 21.15], [7.766, 0.71, 18.673], [9.1, 5.922, 20.658], [9.137, 7.673, 22.611], [3.853, 5.917, 20.658], [2.594, 9.424, 22.239], [3.85, 2.424, 20.663], [5.258, 4.165, 21.149], [9.676, 6.205, 16.932], [6.374, 5.915, 20.859], [8.938, 10.094, 15.22], [4.758, 7.643, 18.789], [2.51, 4.028, 19.027], [10.229, 8.851, 14.26], [7.688, 7.672, 18.777], [7.49, 0.647, 9.664], [2.424, 8.826, 13.404], [3.259, 9.042, 15.677], [7.949, 2.484, 13.785], [1.934, 3.914, 12.898], [0.228, 3.661, 11.96], [3.343, 6.158, 15.336], [9.838, 1.09, 14.363], [1.702, 1.62, 13.959], [6.322, 4.164, 14.674], [1.066, 4.013, 17.66], [5.652, 5.304, 13.215], [8.275, 4.823, 11.348], [7.708, 3.824, 17.921], [9.138, 4.059, 13.001]]}, "run_times": ["melt and quench of 2 cells with the learned potential PET-MAD, 64 runs (161 atoms): 1,964 to 5,217 s each on 4 vCPUs (AMD EPYC, Intel Xeon).", "r²SCAN relaxation, 127 runs (161 atoms): 102 to 968 s each on 16 vCPUs (AMD EPYC, Intel Xeon).", "HSE06 single point, 4 runs (161 atoms): 380 to 702 s each on 16 vCPUs (AMD EPYC, Intel Xeon)."]}